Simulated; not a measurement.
{"formula": "KAsBr3", "space_group": "C2/m", "property": "refractive index and optical absorption", "method": {"name": "r²SCAN+rVV10 by independent particles, moved to HSE06's gap, without excitons, local fields, phonons or spin–orbit coupling", "program": "dft", "known_error": "In our tests on 54 crystals with direct gaps over 1.2 eV, it missed the refractive index measured below the gap by 3% on average, while Abbe numbers were about a quarter too high, and absorption near the edge was often only half the measured."}, "notes": ["Local fields, which are strong in a molecule or a molecular ion, would lower the index most along its bonds, and can halve the birefringence.", "The onsets share the error of HSE06's gap. In our tests on 150 semiconductors to which it gave 1 to 4 eV, HSE06 missed the measured gap by 0.3 eV on average, and was up to about 1 eV too narrow in ionic ones.", "Coordinates of k are in the reciprocal axes of the conventional cell.", "The remaining notes are on the crystal's structure and ground state.", "The gap of a halide in r²SCAN+rVV10 is typically 25 to 35% too narrow, by our tests."], "values": {"refractive_index_at_long_wavelengths": 1.86, "electronic_permittivity": 3.46, "refractive_index_at_589_nm": 1.93, "refractive_index_at_589_nm_by_polarisation": {"at 4° from a": 1.8, "nearly perpendicular to the ab plane": 1.97, "along b": 2.02}, "birefringence_at_long_wavelengths": 0.188, "birefringence_at_589_nm": 0.221, "abbe_number": 15, "onset_of_direct_absorption_at_1_per_μm_eV": 3.63, "onset_above_band_gap_eV": 0.33, "onset_of_direct_absorption_at_10_per_μm_eV": 4.1, "direct_absorption_at_589_nm_per_μm": 0, "efficiency_of_an_ideal_solar_cell_0.5_μm_thick_by_direct_absorption_percent": 0.9}, "structure": {"cell": {"a": 8.419, "b": 8.755, "c": 10.254, "beta": 93.58}, "sites": [["K", "4g", 0, 0.2443, 0], ["As", "4i", 0.4295, 0, 0.6028], ["Br", "4i", 0.2505, 0, 0.9065], ["Br", "8j", 0.0858, 0.292, 0.6856]], "relaxed_in": "r²SCAN+rVV10", "starting_structure": "a calculated one from the Alexandria database"}, "ground_state": {"method": "r²SCAN+rVV10", "program": "dft", "energy_above_hull_meV_per_atom": 83, "magnetic_order": "none"}, "notes_on_the_results": {"notes": ["Every transition is moved up by 0.69 eV, which makes the least direct gap 3.33 eV, as in HSE06. The band gap in HSE06 is 3.30 eV, and without phonons nothing is absorbed between the two.", "The transition across r²SCAN+rVV10's least direct gap, at the zone-boundary point k = (0, 1, 0), is weak: its Kane energy 2|p|²/m is 0.04 eV, as a mean over polarisations. The first transition at that point whose mean Kane energy is 1 eV or more lies 1.21 eV higher.", "Direct absorption that is under 1 per μm, but can still matter in a thick piece, begins at the least direct gap of 3.33 eV.", "Some polarisation reaches 1 per μm at 3.58 eV, and at 4.08 eV all of them do, a spread of 0.50 eV. The first polarisation lies perpendicular to the ab plane and the last along b, 90° apart.", "Up to 10 eV, the mean ε₂, smoothed by 0.1 eV, has peaks of 4.9 at 5.1 eV, 3.3 at 6.2 eV and 4.1 at 9.0 eV.", "The remaining notes are on the crystal's structure and ground state.", "The crystal's relaxation began in space group P-1 with 10 atoms in the primitive cell, and ended within 0.03 Å of the higher symmetry of space group C2/m."]}, "run_times": {"this_property": ["HSE06 single point with band energies (10 atoms, 32 k-points, bands at 4 k-points): 25 s on 32 vCPUs (Intel Xeon).", "r²SCAN+rVV10 single point with independent-particle optics (10 atoms, 60 k-points, 109 bands, k·p interpolation between the k-points): 17 s on 16 vCPUs (Intel Xeon).", "r²SCAN+rVV10 single point with independent-particle optics (10 atoms, 60 k-points, 1 k-point for the optics, 26 empty bands): 16 s on 16 vCPUs (Intel Xeon).", "Together these used 22 vCPU-minutes."]}}